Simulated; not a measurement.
{"formula": "MgHgSe2", "space_group": "I-42d", "property": "effective masses", "method": {"name": "r²SCAN+rVV10 without spin–orbit coupling or phonons, as the bare bands' conductivity masses, averaged over each edge's carriers at 300 K", "program": "The DFT code and BoltzTraP2 26.3.1", "known_error": "In our tests against HSE06 with spin–orbit coupling, r²SCAN's mean masses were 8% off for the electrons of 12 semiconductors and 13% off for the holes of nine, which were mostly too light."}, "notes": ["A carrier's mass is the harmonic mean over directions.", "The distance to the next band is the least at one k-point, among the states within 0.1 eV of the edge.", "Spin–orbit coupling on its heavy atoms can change the masses markedly.", "The remaining notes are on the crystal's structure and ground state.", "The gap in r²SCAN+rVV10 is typically 20 to 30% too narrow, by our tests."], "values": {"electron_mass_mₑ": 0.15, "electron_masses_by_direction_mₑ": {"in the ab plane": 0.14, "along c": 0.15}, "electron_density_of_states_mass_mₑ": 0.14, "effective_density_of_conduction_states_at_300_K_per_cm3": 1.3e+18, "conduction_bottom_at": "Γ", "distance_to_the_next_conduction_band_eV": 1.93, "hole_mass_mₑ": 1.0, "hole_masses_by_direction_mₑ": {"in the ab plane": 1.0, "along c": 0.98}, "hole_density_of_states_mass_mₑ": 1.7, "effective_density_of_valence_states_at_300_K_per_cm3": 5.6e+19, "valence_top_at": "Γ", "distance_to_the_next_valence_band_eV": 0.0}, "structure": {"cell": {"a": 6.01, "c": 12.147}, "sites": [["Mg", "4a", 0, 0, 0], ["Hg", "4b", 0, 0, 0.5], ["Se", "8d", 0.2347, 0.25, 0.125]], "relaxed_in": "r²SCAN+rVV10", "starting_structure": "a calculated one from the Alexandria database"}, "ground_state": {"method": "r²SCAN+rVV10", "program": "dft", "energy_above_hull_meV_per_atom": 36, "magnetic_order": "none"}, "run_times": {"this_property": ["r²SCAN+rVV10 single point with band energies (8 atoms, 75 k-points, bands at 30 k-points): 17 s on 4 vCPUs (AMD EPYC).", "r²SCAN+rVV10 single point with band energies, 5 runs (8 atoms, 75 k-points): from 9 s (bands at 160 k-points) to 23 s (bands at 210 k-points) on 16 vCPUs, summing to 86 s.", "BoltzTraP2, band interpolation and Boltzmann transport (8 atoms, 4 bands, 633 irreducible k-points): 16 s on 4 vCPUs (AMD EPYC).", "Together these used 25 vCPU-minutes."]}}